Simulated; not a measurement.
{"formula": "CdAl4As4Se", "space_group": "R3m", "property": "Bader charges", "method": {"name": "r²SCAN, with Bader's analysis of the density", "program": "our DFT code", "known_error": "In our tests on over 100 crystals, our DFT code's and VASP's mean charges of an element differed by 0.01 e in the median, and by about 0.3 e at most, in perchlorates, where our DFT code's match a calculation with all the electrons."}, "notes": ["Sites are numbered by element in the order of the structure's list, and are given only where an element's atoms differ by 0.05 e or more.", "A Bader charge is not an oxidation state: in a salt it's usually smaller, and in an alloy it also counts how the atoms share the space.", "Our own script averages the atoms' charges, and gives any maximum of the density on a bond between two like atoms of a non-metal or metalloid to those atoms.", "The remaining notes are on the crystal's structure and ground state.", "The gap in r²SCAN is typically 20 to 30% too narrow, by our tests."], "structure": {"cell": {"a": 4.05, "c": 50.354}, "sites": [["Cd", "3a", 0, 0, 0], ["Al", "3a", 0, 0, 0.1964], ["Al", "3a", 0, 0, 0.4], ["Al", "3a", 0, 0, 0.5944], ["Al", "3a", 0, 0, 0.7982], ["As", "3a", 0, 0, 0.0512], ["As", "3a", 0, 0, 0.2455], ["As", "3a", 0, 0, 0.4491], ["As", "3a", 0, 0, 0.8473], ["Se", "3a", 0, 0, 0.642]], "relaxed_in": "r²SCAN", "starting_structure": "a calculated one, made by putting other elements into a structure from the Materials Project or the Crystallography Open Database and relaxing it with the learned potential PET-OMat"}, "values": {"mean_charges_e": {"Cd": 0.72, "Al": 2.08, "As": -1.99, "Se": -1.09}, "charges_of_unlike_sites_e": {"As1": -1.75, "As2": -2.06, "As3": -2.07, "As4": -2.07}, "mean_basin_volumes_Å3": {"Cd": 21.8, "Al": 7.5, "As": 38.5, "Se": 32.7}}, "ground_state": {"method": "r²SCAN", "program": "our DFT code", "energy_above_hull_meV_per_atom": 11, "magnetic_order": "none"}, "run_times": {"this_property": ["Our DFT code, r²SCAN single point with Bader charges (10 atoms, 196 k-points): 27 s on 4 vCPUs (AMD EPYC)."]}}